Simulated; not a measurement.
{"formula": "Tl2CdCoF6", "space_group": "R-3m", "property": "band gap", "method": {"name": "HSE06, without phonons or spin–orbit coupling, but for the values that name the coupling", "program": "dft", "known_error": "In our tests on 44 magnetic insulators of 3d metals, HSE06 missed the measured gap, mostly an edge of absorption, by 0.7 eV on average, and was usually too wide."}, "notes": ["Whether the gap is direct is judged in the zone of the magnetic cell, which is twice as large as the crystal's primitive cell and folds its bands.", "Excitations within a partly filled d shell can absorb light far below this gap.", "That is with the moments along c, and is only an estimate, since a magnet's band edges may be other states in the two methods.", "The remaining notes are on the crystal's structure and ground state.", "r²SCAN+U can choose the wrong magnetic order, or give one to a crystal that really has none.", "With a U, an order of the d orbitals can distort a crystal far more than it really does."], "caution": "The crystal's structure or ground state is in some doubt; see the notes after the results.", "values": {"band_gap_eV": 3.97, "gap_type": "direct", "least_direct_gap_eV": 3.97, "band_gap_with_spin_orbit_eV": 3.82, "sizes_of_the_largest_moments_within_atomic_spheres_μB": {"Co": 2.66}}, "structure": {"cell": {"a": 6.027, "c": 14.813}, "sites": [["Tl", "6c", 0, 0, 0.2478], ["Cd", "3a", 0, 0, 0], ["Co", "3b", 0, 0, 0.5], ["F", "18h", 0.1612, 0.8388, 0.5784]], "relaxed_in": "r²SCAN+U (U = 2.3 eV on Co)", "starting_structure": "a calculated one from the Alexandria database"}, "ground_state": {"method": "r²SCAN+U", "program": "dft", "energy_above_hull_meV_per_atom": 0, "band_gap_eV": 3.23, "band_gap_with_spin_orbit_eV": 3.09, "magnetic_order": "antiferromagnetic"}, "notes_on_the_results": {"notes": ["The gap with spin–orbit coupling is HSE06's, less the 0.15 eV that the coupling takes from the gap in r²SCAN+U on this structure.", "The remaining notes are on the crystal's structure and ground state.", "The crystal's structure is within 0.1 Å of space group Fm-3m.", "The crystal's relaxation began in space group Fm-3m with 10 atoms in the primitive cell, and didn't keep that symmetry.", "In rougher runs, whose k-points may differ, another magnetic order lies only 1.0 meV per Co above the one that is given, and has a gap in r²SCAN+U that is about 0.3 eV wider."]}, "run_times": {"this_property": ["HSE06 single point with band energies (20 atoms, 18 k-points, bands at 6 k-points, spin-polarised): 28 s on 16 vCPUs (AMD EPYC)."]}}